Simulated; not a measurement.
{"formula": "Pd3Au2Sn2", "space_group": "R-3m", "property": "optical response and colour of a metal", "method": {"name": "r²SCAN", "program": "dft", "known_error": "In our tests on 21 metals, its reflectance near 633 nm missed the measured one by 4 percentage points in the median, but by 19 to 28 in copper, TiN and AuAl₂, and in an earlier test by 38 in VN."}, "notes": ["The spectrum is that of independent particles, without local fields or spin–orbit coupling. The free electrons' damping isn't calculated, but taken as 0.1 eV. The transitions between bands are smeared by 0.1 eV, and their lifetimes, which would smooth peaks and dips, are left out.", "A reflectance is a flat surface's at normal incidence, and the colour is that of its mirror reflection in daylight. They and ε are means over polarisations. The film is free-standing and has that mean ε, and the sunlight is AM1.5G. The sphere is far smaller than the wavelength, and a value for a range is a mean over photon energy. The dip is the lowest clear local minimum from 390 to 750 nm, and its place is only rough.", "r²SCAN puts the filled d bands of Au too high, so any transitions from them begin too low, in a true metal by some tenths of an eV.", "The lowest plasmon is taken as the first energy at which ε₁ rises through zero with an ε₂ under 2, or under 5 if that zero is sharp. The strongest peak of energy loss can lie far higher. Over 8 eV ε₁ often grazes zero, so the plasmon can be many eV wide, and another zero could have counted. Its energy hasn't been tested against measurement."], "values": {"unscreened_plasma_energy_of_free_electrons_eV": 6.49, "least_unscreened_plasma_energy_over_polarisations_eV": 5.24, "polarisation_of_plasmon_and_onset": "across c", "lowest_plasmon_eV": 11.84, "interband_onset_eV": null, "reflectance_percent": {"450 nm": 52, "550 nm": 56, "633 nm": 54, "650 nm": 55}, "permittivity_at_633_nm": {"ε1": -2.8, "ε2": 13}, "dip_in_reflectance": {"wavelength_nm": 610, "reflectance_percent": 53}, "interband_ε2": {"0.5 eV": 75, "0.75 eV": 37, "1 eV": 15, "1.25 eV": 9.8, "1.5 eV": 9.7, "2 eV": 13, "3 eV": 8.3, "5 eV": 8.0}, "plasmonic_quality_−ε1/ε2_at_633_nm": 0.22, "colour_CIELAB": {"L*": 79, "a*": -3, "b*": 3, "C*": 4}, "sunlight_absorbed_by_an_opaque_piece_percent": 33, "daylight_through_a_10_nm_film_percent": 29, "width_of_hyperbolic_range_eV": 0.0, "absorption_of_a_small_sphere_in_water_um2_per_um3": {"400 to 700 nm": 23, "700 to 1350 nm": 5.7}, "mean_interband_ε2_from_800_to_2500_nm": 26}, "structure": {"cell": {"a": 4.53, "c": 21.079}, "sites": [["Pd", "3a", 0, 0, 0], ["Pd", "6c", 0, 0, 0.2699], ["Au", "6c", 0, 0, 0.1356], ["Sn", "6c", 0, 0, 0.4021]], "relaxed_in": "r²SCAN", "starting_structure": "a calculated one from the Alexandria database"}, "ground_state": {"method": "r²SCAN", "program": "dft", "energy_above_hull_meV_per_atom": 65, "magnetic_order": "none"}, "notes_on_the_results": {"notes": ["The free electrons' plasma energy is 6.49 eV (7.0 across c and 5.2 along c). The plasmon is given for light polarised across c, where the crystal conducts best. That polarisation's ε₁ first rises through zero at 4.20 eV, but with an ε₂ of 6.3 that is too damped to count as a plasmon. The lowest zero that is sharp, or has little loss, is the plasmon at 11.84 eV.", "Up to 8 eV, the mean ε₂ of the transitions between bands has local peaks of 15 at 2.2 eV and 8.2 at 4.9 eV. For light polarised across c, the ε₂ of the transitions between bands is already over 1 at 0.3 eV, the lowest energy that is looked at, so no onset is given. A clear window, in which it stays under 1 just above the plasmon, is looked for only where the plasmon lies under 5 eV.", "At 633 nm, by axis, ε is −5.8 + 11i across c and 3.1 + 16i along c. Depending on the polarisation, it reflects 57% across c and 48% along c, a contrast of 10 points by the unrounded values.", "The absorption of a small sphere of it in water has no strong, clear peak between 0.5 and 5 eV, but rises to 55 μm² per μm³ by 5 eV. The sphere's plasmon needs ε₁ near −3.5 and a small ε₂.", "From 3.42 eV to 4.20 eV, ε₁ is negative for one polarisation and positive for another, and that is the widest of several such stretches. But to count as hyperbolic it has to be larger in size than ε₂ in both, and no such range is 0.05 eV wide. Within that stretch it comes nearest at 3.75 eV, where ε is −1.1 + 6.5i across c and 1.3 + 8.1i along c.", "The remaining notes are on the crystal's structure and ground state.", "The crystal's relaxation began in space group C2/m with 7 atoms in the primitive cell, and ended within 0.03 Å of the higher symmetry of space group R-3m."]}, "run_times": {"this_property": ["r²SCAN single point with independent-particle optics (7 atoms, 500 k-points, 115 bands, k·p interpolation between the k-points): 2.6 min on 4 vCPUs (Intel Xeon)."]}}